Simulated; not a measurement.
{"formula": "LiH", "space_group": "Fm-3m", "property": "the elastic constants, and the bulk, shear and Young's moduli", "method": {"name": "small strains, starting from the crystal as relaxed in revPBE+D3", "program": "our DFT code", "run_in": "revPBE+D3", "as_run": ["Our DFT code strained the relaxed crystal, in revPBE+D3."], "in_general": "The cell is strained slightly along each independent direction, its atoms are relaxed, and the elastic constants are read from the stresses, in the ground state's own method and magnetic order. The moduli are Hill's means for a dense polycrystal at 0 K. They say how a perfect crystal gives at first, and nothing of when it yields or breaks. Our DFT code, VASP or ABINIT gives the forces and stresses, and our own scripts fit the constants to them. Outside our DFT code they also relax the atoms, and they correct VASP's stress for its cutoff."}, "notes": ["Our DFT code strained the relaxed crystal, in revPBE+D3."], "values": {"bulk_modulus_in_GPa": 43, "shear_modulus_in_GPa": 58, "Young's_modulus_in_GPa": 120}, "structure": {"cell": {"a": 3.798}, "sites": [["Li", "4a", 0, 0, 0], ["H", "4b", 0.5, 0.5, 0.5]], "relaxed_in": "revPBE+D3", "starting_structure": "a measured one, of the deuterated compound, from the Crystallography Open Database"}, "notes_on_the_results": {"notes": ["Elastic constants in GPa (atoms relaxed under strains of about 1%): C₁₁ = 124, C₁₂ = 2.2, C₄₄ = 56.7.", "A polycrystal, by Hill's mean: bulk modulus 42.7 GPa, shear modulus 58.3 GPa, Young's modulus 120 GPa, Poisson's ratio 0.03."]}, "run_times": {"this_calculation": ["Our DFT code, revPBE+D3 relaxation in a fixed cell for the elastic constants, 2 runs (2 atoms, 11×11×11 k-mesh, 1 step): 1 s each on 4 vCPUs (Intel Xeon)."]}}